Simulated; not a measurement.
{"formula": "Ca2CoC4", "space_group": "Ibam", "property": "relaxed structure and formation energy", "method": {"name": "r²SCAN", "program": "dft", "known_error": "On magnetic metals in our tests, it missed measured formation enthalpies by 0.08 eV per atom and volumes by 2% on average. Its competing phases and elements may have used any of our builds. Put on one zero, their energies agreed within 0.13 meV per atom in nine of ten, but about one magnetic run in fifty ended in another state."}, "notes": ["A learned potential took the relaxation's first steps, and DFT finished it. No distortion of lower symmetry was looked for, except any that an order of spins or orbitals brings, so the crystal may be unstable against one.", "The hull is built from a list of measured and predicted phases of these elements, in the same method. Most of those were relaxed by a learned potential and then loosely by DFT, which in a few left the potential's cell as it was.", "In our tests the cohesive energies of 22 transition metals missed by 0.4 eV per atom on average, and a compound carries its elements' errors in proportion.", "A label such as C1 counts that element's sites, in the structure's order.", "Our list of phases has no other structure of this formula, so none was compared.", "r²SCAN puts the magnetic metals Cr, Fe and Co too low in energy beside many of their compounds, so one that has been made can seem unstable, most of all where that element is among its competing phases. In our tests, the formation energies of CoSb, Co₂P, Zr₂Co, HfCo₂, FeGe, FeSi and Cr₃Si lay about 0.1 to 0.2 eV per atom above measured ones, but those of Pt's alloys with Cr or Fe (CrPt₃, FePt, FePt₃ and Fe₃Pt) lay about as far below.", "r²SCAN can give a metal moments that are too large, or that the real one lacks, and can choose the wrong order."], "caution": "Some of these results are doubtful; see the notes after them.", "values": {"formation_energy_eV_per_atom": -0.101, "energy_above_hull_meV_per_atom": 99, "cohesive_energy_eV_per_atom": 5.72, "band_gap_eV": 0.0, "states_at_fermi_level_per_eV_per_atom": 0.1, "unenhanced_sommerfeld_coefficient_mJ_per_K2_per_mol_of_atoms": 0.23, "density_g_per_cm3": 3.2, "volume_Å3_per_atom": 13.87, "magnetic_order": "antiferromagnetic", "kind_of_order_is_decided_in_this_method": true, "net_moment_μB_per_formula_unit": 0.0, "dimensions_of_bonding": 3, "is_polar": false, "nearest_neighbours_Å": {"C–C": 1.29, "Co–C": 1.96, "Ca–C": 2.52}, "neighbours": {"Ca": "9 C at 2.52 to 2.87 Å", "Co": "4 C at 1.96 Å and 2 Co at 2.51 Å [CoC₄, with angles of 100, 101 and 129°]", "C1": "1 C at 1.29 Å, 2 Co at 1.96 Å and 4 Ca (1 at 2.63 and 3 at 2.87 Å)", "C2": "1 C at 1.29 Å and 5 Ca at 2.52 to 2.85 Å"}, "shortest_distances_of_other_pairs_Å": {"Ca–Co": 3.14, "Ca–Ca": 3.55}, "lowest_mixture_of_other_formulas": [{"formula": "Ca2C3", "space_group": "C2/m", "share_of_atoms": 0.714, "formation_energy_eV_per_atom": -0.28, "structure_is_from": "our own calculations"}, {"formula": "C", "share_of_atoms": 0.143}, {"formula": "Co", "share_of_atoms": 0.143}], "energy_above_that_mixture_meV_per_atom": 99}, "structure": {"cell": {"a": 7.424, "b": 10.405, "c": 5.027}, "sites": [["Ca", "8j", 0.1691, 0.3566, 0], ["Co", "4a", 0, 0, 0.25], ["C", "8j", 0.1673, 0.0812, 0], ["C", "8j", 0.1727, 0.6302, 0]], "relaxed_in": "r²SCAN", "before_relaxation": {"source": "a calculated one from the Alexandria database", "space_group": "Ibam", "cell": {"a": 7.423, "b": 10.528, "c": 5.056}, "sites": [["Ca", "8j", 0.1693, 0.3561, 0], ["Co", "4a", 0, 0, 0.25], ["C", "8j", 0.1678, 0.0789, 0], ["C", "8j", 0.1731, 0.6314, 0]]}}, "notes_on_the_results": {"notes": ["The states at the Fermi level are averaged over about 0.1 eV. Its bands overlap so little that this average may be what gives it most of them, so they and the Sommerfeld coefficient are only rough.", "Through its 9 C, Ca shares faces with 4 Ca, edges with 7 Ca and 2 Co, and corners with 2 Ca and 4 Co. Through its 4 C, Co shares edges with 4 Ca and 2 Co, and corners with 8 Ca.", "The formation energy is relative to fcc Ca, ferromagnetic fcc Co (lower in r²SCAN than its usual form) and graphite.", "In its magnetic order, a distortion shifts atoms by up to 0.02 Å, which is averaged out in the structure that is given.", "It has no gap, as the valence and conduction bands overlap, by at least 0.10 eV."]}, "run_times": {"relaxation_and_ground_state": ["The learned potential PET-OMat, first guess at the structure, which DFT may not use (14 atoms): 12 s on 4 vCPUs (AMD EPYC).", "r²SCAN single point, 5 runs (14 atoms): from 11 s (45 k-points, spin-polarised) to 14 s (256 k-points, light settings) on 4 vCPUs (AMD EPYC), summing to 63 s.", "r²SCAN single point, 11 runs: from 11 s (14 atoms, 540 k-points) to 2.0 min (28 atoms, 288 k-points, spin-polarised) on 16 vCPUs, summing to 6.4 min.", "r²SCAN relaxation, 4 runs: from 10 s (14 atoms, 192 k-points, 6 steps) to 80 s (28 atoms, 96 k-points, spin-polarised, 7 steps) on 16 vCPUs, summing to 2.8 min.", "r²SCAN single point with band energies, 3 runs (28 atoms, 288 k-points, spin-polarised): from 1.7 min (bands at 15 k-points) to 2.8 min (bands at 370 k-points) on 16 vCPUs, summing to 7.2 min.", "Together these used 4.4 vCPU-hours."]}}